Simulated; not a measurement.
{"formula": "YCuTeS", "space_group": "P2_1/c", "property": "point defect", "of": {"defect": "N on S's site"}, "method": {"name": "HSE06 supercell at one k-point, with the atoms held where r²SCAN left them after a search in PBEsol, and corrected for its size", "program": "VASP 6.6.1, with our DFT code for the band gap and the permittivities, and pydefect 0.10.1 for the correction"}, "notes": ["Charges from +1 to −1 were calculated, in a supercell of 48 atoms whose images lie 9.7 Å apart. There, at one mean-value k-point, away from Γ, VASP relaxed ten defect structures with PBEsol, and then, with r²SCAN, the best at each charge that the defect held. A relaxation stops, often at its first step in the second functional, once it is predicted to gain under 4 meV more in the first or 8 meV in the second, and that gain is counted. One that runs out of steps may have up to 50 meV left. The size correction (after Kumagai and Oba) uses a static permittivity of 20 to 37 by axis.", "Only the nearest neighbours are listed, so longer bonds may be left out.", "A shallow level's depth isn't the hybrid's own, since the model takes its mass and permittivity from the study in r²SCAN.", "The remaining notes are on the crystal's structure and ground state.", "r²SCAN puts Cu's and Ag's filled d levels too high, so such a compound's gap is typically 0.6 to 1.1 eV too narrow, and can close.", "With spin–orbit coupling a gap in r²SCAN is usually too narrow, so it needn't be nearer the real one than the gap without."], "caution": "Some of these results are doubtful; see the notes after them.", "values": {"host_band_gap_eV": 1.13, "stable_charges": [0, -1], "transition_levels": [{"charges": "0/-1", "above_valence_band_eV": 0.01, "below_conduction_band_eV": 1.12, "kind": "shallow acceptor"}]}, "structure": {"cell": {"a": 6.309, "b": 7.42, "c": 7.441, "beta": 92.73}, "sites": [["Y", "4e", 0.1377, 0.0227, 0.2699], ["Cu", "4e", 0.4229, 0.6543, 0.4637], ["Te", "4e", 0.3791, 0.1115, 0.7242], ["S", "4e", 0.0774, 0.7322, 0.4993]], "relaxed_in": "r²SCAN", "starting_structure": "a guess, made by putting other elements into another crystal's structure, and relaxing or resizing it with learned potentials"}, "ground_state": {"method": "r²SCAN", "program": "our DFT code", "energy_above_hull_meV_per_atom": 35, "magnetic_order": "none"}, "notes_on_the_results": {"notes": ["VASP then ran HSE06 on two of the defect's structures and on the perfect cell, with the atoms held. Those are the states that were stable in r²SCAN or might become so, and the hybrid hasn't tested any other charge. The valence-band top is the perfect cell's highest level, moved by r²SCAN's step from its k-point to the true top, and the gap of 1.1 eV is HSE06's by our DFT code. These values leave out spin–orbit coupling, which narrows the ground state's gap by 0.10 eV.", "As the Fermi level rises through the gap, the defect's charge goes from 0 to −1. (0/−1) is shallow: no deeper state of its hole was found, and a hydrogen-like model with a calculated band mass of 0.52 free-electron masses binds it by roughly 0.01 eV. No positive state was found to be stable in the gap.", "Counting from the valence-band top, the study from r²SCAN's energies, in the same gap, has (0/−1) shallow, about 0.01 eV from the valence-band top by a hydrogen-like model.", "At a charge of −1, it has 1 Cu at 2.02 Å and 3 Y at 2.26 to 2.32 Å, where S had 1 Cu at 2.28 Å and 4 Y at 2.78 to 2.88 Å (of which 1 Y is now 3.36 Å away), and lies 0.3 Å off the site.", "In HSE06 some of the charge is in a band at a charge of 0, so that state is left out.", "These further numbers aren't settled. A state at a charge of 0 isn't counted, since some of the charge is in a band. If it is counted, then by HSE06's own states, at 0 and −1, (0/−1) lies 0.02 eV above the valence-band top. The energy of so spread a hole depends on the cell. At its one k-point, the perfect crystal's highest filled level lies 0.20 eV below the valence-band top, and the hole gains up to 0.13 eV by exchange with itself."], "on_the_method": {"known_error": "Only two deep acceptors' levels were checked, which were 0.06 and 0.13 eV deeper than measured."}}, "run_times": {"this_property": ["Our DFT code, r²SCAN single point (16 atoms, 36 k-points): 15 s on 4 vCPUs (Intel Xeon).", "Our DFT code, HSE06 single point with band energies (16 atoms, 54 k-points, bands at 1 k-point): 4.4 min on 16 vCPUs (AMD EPYC).", "Our DFT code, HSE06 single point (16 atoms, 54 k-points): 3.6 min on 16 vCPUs (AMD EPYC).", "Our DFT code, r²SCAN single point with band energies (16 atoms, 54 k-points, bands at 4 k-points): 19 s on 4 vCPUs (Intel Xeon).", "Our DFT code, r²SCAN DFPT Γ-point phonons, permittivity and Born charges with their ground state (16 atoms, 108 k-points, 441-point k-mesh for the density and further k-points of its own for the field's response): 6.4 min on 16 vCPUs (AMD EPYC).", "pydefect, finite-size charge corrections, 10 runs: 2 to 3 s each on 4 vCPUs, summing to 22 s.", "Its runs, timed or not, include those on the perfect crystal, and the semilocal search for the defect's structures."]}}